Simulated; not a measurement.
{"formula": "Li2SO4·H2O", "space_group": "P2_1", "property": "relaxed structure and ground state", "method": {"name": "AM05", "program": "VASP 6.6.1", "in_general": "The crystal is relaxed with density functional theory in VASP, a plane-wave PAW code, using AM05, a GGA functional, with spin. DFT starts from a learned potential's guess (PET-MAD or PET-OMat) where that lies near the starting structure, and from the starting structure too where the guess goes far. A few collinear magnetic orders are tried wherever a moment survives, and the relaxation keeps the starting symmetry unless such an order lowers it. All this is at 0 K, for perfectly ordered crystals, without zero-point energy, spin–orbit coupling, a Hubbard U or long-range dispersion forces. VASP gives the energies, forces and stresses, and our own optimiser moves the atoms and the cell, with the stress corrected for the finite cutoff."}, "values": {"volume_Å3_per_atom": 10.67, "density_g_per_cm3": 1.99, "band_gap_eV": 5.84, "least_direct_gap_eV": 5.84, "magnetic_order": "none"}, "structure": {"cell": {"a": 5.55, "b": 4.865, "c": 8.259, "beta": 106.82}, "sites": [["Li", "2a", 0.0634, 0, 0.3949], ["Li", "2a", 0.1991, 0.5174, 0.0069], ["H", "2a", 0.4715, 0.8548, 0.3203], ["H", "2a", 0.4896, 0.6005, 0.5432], ["S", "2a", 0.2046, 0.0197, 0.7903], ["O", "2a", 0.0701, 0.1292, 0.6197], ["O", "2a", 0.0957, 0.1458, 0.918], ["O", "2a", 0.1681, 0.7165, 0.7903], ["O", "2a", 0.415, 0.9305, 0.4143], ["O", "2a", 0.475, 0.0909, 0.8298]], "relaxed_in": "AM05", "starting_structure": "a measured one from the Crystallography Open Database", "before_relaxation": {"space_group": "P2_1", "cell": {"a": 5.454, "b": 4.857, "c": 8.173, "beta": 107.37}, "sites": [["Li", "2a", 0.0609, 0, 0.3943], ["Li", "2a", 0.1967, 0.5103, 0.0062], ["H", "2a", 0.4673, 0.9042, 0.3082], ["H", "2a", 0.4955, 0.643, 0.5634], ["S", "2a", 0.2076, 0.0134, 0.7922], ["O", "2a", 0.0662, 0.1273, 0.6217], ["O", "2a", 0.1003, 0.1364, 0.9217], ["O", "2a", 0.169, 0.7148, 0.7896], ["O", "2a", 0.4127, 0.9854, 0.397], ["O", "2a", 0.478, 0.0844, 0.8297]]}}, "measured": ["Measured at an unlisted temperature: a = 5.454 Å, b = 4.857 Å, c = 8.173 Å and β = 107.37° (Smith et al., The Journal of Chemical Physics, 1968; COD 1008190). The relaxed volume is 3.3% larger. In the measured cell, the relaxed fractional coordinates put every atom within 0.26 Å of its measured place."], "notes_on_the_results": {"notes": ["Relaxed Li₂SO₄·H₂O: space group P2_1, 20 atoms in the primitive cell, 10.67 Å³ per atom, 1.99 g/cm³", "Neighbours: Li1 has 4 O (2 at 1.94, 1 at 1.95 and 1 at 1.99 Å) [LiO₄ tetrahedron, angles 102 to 124°]. Li2 has 4 O at 1.95 to 2.01 Å [LiO₄ tetrahedron, angles 100 to 122°]. H1 and H2 have 1 O at 0.99 Å, and face 1 O at 1.87 to 1.90 Å (O–H···O 155 to 158°). S has 4 O (1 at 1.48 and 3 at 1.49 Å). O1, O2 and O3 have 1 S at 1.49 Å and 2 Li at 1.94 to 2.01 Å. O4 has 2 H at 0.99 Å (109° apart) and 1 Li at 1.94 Å. O5 has 1 S at 1.48 Å and 1 Li at 1.95 Å. The shortest Li–Li distance is 3.18 Å.", "Elemental S couldn't be calculated in AM05, so there is no formation energy.", "Elemental O couldn't be calculated in AM05, so there is no formation energy.", "Magnetism: no moments survive from a start with parallel spins.", "Band gap (AM05): 5.84 eV, direct, at Γ."]}, "run_times": {"this_calculation": ["VASP, AM05 single point, 2 runs (20 atoms): 39 s (24 k-points, spin-polarised, light settings) and 54 s (90 k-points) on 32 vCPUs (AMD EPYC).", "The learned potential PET-OMat, finite-difference Hessian to precondition DFT's relaxation (20 atoms): 18 s on 4 vCPUs (AMD EPYC).", "VASP, AM05 relaxation (20 atoms, 24 k-points, 7 steps): 2.1 min on 32 vCPUs (AMD EPYC).", "VASP, AM05 single point with band energies (20 atoms, 48 k-points, bands at 117 k-points): 75 s on 32 vCPUs (AMD EPYC).", "Together these used 2.7 vCPU-hours."]}}